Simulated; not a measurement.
{"material": "amorphous SiO₂/largely crystalline HfO₂ with an oxide layer of 50% Ce and 50% Sc", "family": "dipole layers between amorphous silica and largely crystalline hafnia", "design": {"dopant": "Sc", "codopant": "Ce", "share": 50}, "added_cations_1e14_per_cm2": {"Ce": 3.63, "Sc": 3.63}, "method": "Learned potentials made this structure. NEP89 quenched the two films, and PET-MAD relaxed them, and then, with every mass set to 25 u, melted the middle of the stack at 5000 K, held it at 3200 K for 4.5 ps, cooled it to 1400 K in 9 ps and then to 100 K, and relaxed it. r²SCAN at 500 eV (PAW, Γ point, dipole correction) then relaxed it for up to 12 steps, towards 0.12 eV/Å. Atoms tagged 0 stayed where the potentials put them, and those tagged 2 moved as one body. The undoped stacks' and crystalline oxides' values were calculated beforehand in the DFT code, with the same PAW files. A threshold shift is the vacuum step of a blank, which is the same stack with a layer of HfO₂, less this stack's.", "check_against_measurements": "This method missed its check: for six elements, differences between mean shifts were 0.32 V off, where 0.25 was allowed and predicting no change gives 0.44. That supports a large change's direction, and not its size. The other quantities are unchecked. No measured shift was compared for Ce. Measured with Sc alone, in other stacks: −0.05 V for a whole film of its oxide, with fixed charge taken out (Adachi et al., ECS Transactions 11(4), 157, 2007).", "limits": "There is no silicon channel, gate metal or fixed charge, and the layer was put at the interface by hand. The potentials have no explicit long-range electrostatics. PET-MAD's energies favour large dipoles more than r²SCAN's do, so it probably exaggerates differences between layers. The slab's free faces can set its gap. The melt's height is fixed by an assumed volume for each oxide, which the added thickness mostly repeats.", "note": "This is one small glass. Its step scatters from glass to glass by 0.6 to 1.2 V, depending on the layer, so only the mean of many is a prediction. A state's shares are as the DFT code divides it among the atoms, and another division would give other shares.", "zero_of_the_shifts": "The blank only adds HfO₂ to HfO₂, which should shift nothing, yet its vacuum step lies 0.26 ± 0.05 V from that of the stack with no layer, for an unknown cause. So the zero of these shifts is unsure by about that much, and those from the blank were mostly more negative than the measured ones.", "threshold_shift_of_all_cells_V": {"mean": -0.417, "standard_error": 0.062, "cells": 126, "mean_from_the_stack_with_no_layer": -0.152}, "r2SCAN": {"vacuum_step_hafnia_less_silica_eV": -0.575, "slab_gap_eV": 0.701, "highest_filled_state_shares": {"O": 0.95, "Si": 0.0, "Hf": 0.05, "Sc": 0.0, "Ce": 0.0}, "lowest_empty_state_shares": {"O": 0.05, "Si": 0.0, "Hf": 0.0, "Sc": 0.0, "Ce": 0.94}, "threshold_shift_V": -1.127, "largest_force_left_eV_per_angstrom": 0.107, "dopants": {"Ce": {"effective_coordination_number": 4.61, "oxygen_bond_angstrom": 2.19, "share_of_its_oxygens_on_Si": 0.28, "share_of_its_oxygens_on_Hf": 0.72}, "Sc": {"effective_coordination_number": 5.53, "oxygen_bond_angstrom": 2.115, "share_of_its_oxygens_on_Si": 0.11, "share_of_its_oxygens_on_Hf": 0.84}}, "Si_O_Si_bridges": 43, "oxygens_on_one_Si": 10, "O_O_bonds": 0}, "structure_from_the_learned_potentials": {"cell_angstrom": [10.5, 10.5, 29.0], "elements": "O O O O O Si Si Si Si O Si Si O O O O O O O O Si Si O O Si Si O O O O Si O O Si Si O O Si O O Si Si Si Si O Si O O O O O O Si Si O O O Si O O O O O Si O O O O O Si O O Hf O Hf Hf Hf Hf O O O O O O O O O O O Hf O O O O O O O O O O O O O O Hf Hf Hf O O O O O Hf Hf Hf O O O O O Hf Hf Hf Hf Hf Hf O Hf O Hf Hf O O O O O Hf Hf O O Hf O O O Sc O O O O O Ce O O O Sc O O O Ce Ce O Ce O Sc O Sc", "tags": "0110100111100100111001010110001111000011111110111000011100000000001110012211112111212112212221211212122112122121212112121221222211221111212221121111111111111111111111", "positions_angstrom": [[1.5, 6.109, 8.585], [8.528, 3.507, 10.24], [10.108, 9.604, 11.852], [9.453, 1.032, 5.258], [1.808, 8.368, 17.996], [4.208, 8.184, 6.264], [9.647, 2.476, 6.053], [6.875, 3.41, 13.935], [9.843, 8.079, 11.43], [4.034, 9.413, 10.643], [7.272, 4.246, 9.525], [3.072, 6.487, 8.452], [7.533, 4.379, 7.955], [10.062, 4.696, 12.065], [8.498, 3.562, 5.64], [2.8, 2.696, 7.577], [2.22, 1.47, 9.914], [0.677, 3.51, 10.011], [3.77, 3.058, 14.136], [9.347, 2.106, 7.616], [7.524, 4.675, 6.368], [9.885, 4.335, 10.524], [7.769, 8.031, 7.697], [4.248, 3.487, 11.546], [6.704, 9.218, 7.727], [0.093, 6.766, 8.912], [7.628, 6.169, 12.845], [3.265, 4.152, 5.493], [8.193, 6.123, 5.984], [9.105, 8.671, 5.457], [1.266, 2.322, 10.932], [4.563, 2.927, 16.53], [9.131, 0.467, 9.752], [5.61, 2.69, 11.195], [9.963, 10.041, 5.77], [0.976, 9.902, 5.25], [5.645, 8.907, 6.542], [2.952, 1.328, 8.442], [5.494, 1.047, 11.065], [1.934, 2.919, 12.274], [7.118, 6.77, 11.418], [4.162, 7.843, 11.052], [9.366, 0.452, 11.345], [3.228, 3.737, 12.782], [8.277, 7.854, 11.045], [2.338, 2.895, 6.021], [8.005, 0.54, 12.187], [3.723, 6.779, 9.911], [6.95, 5.661, 10.254], [3.351, 7.867, 7.617], [0.69, 3.065, 5.889], [9.98, 10.101, 7.392], [4.397, 5.188, 6.131], [5.069, 10.417, 9.935], [6.067, 9.33, 9.235], [9.629, 8.196, 17.849], [5.934, 4.643, 5.928], [2.359, 10.478, 5.865], [3.961, 5.355, 7.7], [3.424, 9.337, 5.443], [2.252, 0.192, 7.498], [2.692, 1.472, 5.271], [4.458, 0.77, 8.706], [8.807, 7.499, 6.59], [10.143, 7.243, 7.453], [4.354, 6.725, 5.516], [0.219, 7.885, 10.067], [9.672, 5.612, 9.538], [6.038, 3.229, 9.736], [9.003, 0.622, 8.174], [7.481, 0.161, 7.744], [3.094, 7.781, 12.245], [3.922, 4.902, 23.321], [5.072, 3.151, 23.746], [2.988, 8.333, 19.616], [6.957, 0.077, 13.826], [9.543, 5.53, 13.8], [5.64, 10.127, 18.422], [10.322, 3.161, 23.75], [4.592, 8.311, 18.191], [9.18, 3.001, 19.485], [1.556, 6.597, 19.965], [2.63, 3.159, 23.696], [1.484, 3.219, 20.073], [5.392, 4.902, 21.932], [3.915, 10.324, 19.571], [8.739, 6.834, 15.36], [5.391, 8.404, 21.929], [10.318, 10.16, 23.744], [0.385, 9.921, 18.217], [7.876, 10.158, 23.695], [7.918, 8.408, 21.738], [5.393, 1.406, 21.927], [2.206, 0.981, 14.986], [2.627, 10.156, 23.692], [4.94, 10.271, 14.234], [8.388, 3.899, 14.266], [2.671, 1.411, 21.737], [6.538, 1.496, 18.119], [2.669, 8.41, 21.733], [3.431, 7.365, 15.295], [5.069, 10.155, 23.742], [5.066, 6.653, 23.744], [6.387, 1.956, 14.546], [4.142, 1.325, 15.23], [1.257, 10.161, 22.219], [7.943, 1.392, 19.654], [7.92, 4.907, 21.74], [10.318, 6.657, 23.746], [5.671, 7.499, 11.595], [7.875, 6.661, 23.695], [1.429, 10.066, 20.075], [6.51, 3.155, 22.22], [2.618, 1.384, 19.657], [1.26, 3.161, 22.221], [8.485, 0.114, 15.023], [4.304, 5.046, 17.994], [7.922, 1.41, 21.739], [6.7, 10.282, 20.116], [7.879, 3.158, 23.697], [5.52, 3.247, 18.28], [3.92, 8.404, 23.318], [9.17, 8.408, 23.323], [8.084, 4.794, 19.623], [6.506, 6.654, 22.221], [9.173, 4.907, 23.324], [2.626, 6.66, 23.688], [3.925, 1.404, 23.32], [6.781, 8.589, 14.562], [2.81, 4.93, 19.577], [6.508, 10.156, 22.22], [0.141, 8.41, 21.933], [6.698, 3.211, 20.102], [4.485, 0.064, 16.768], [5.94, 4.651, 14.505], [6.886, 6.483, 19.983], [9.174, 1.41, 23.324], [5.6, 6.562, 18.444], [0.143, 1.413, 21.933], [2.671, 4.904, 21.735], [1.255, 6.658, 22.217], [4.091, 6.579, 19.895], [6.848, 4.772, 18.019], [0.141, 4.909, 21.931], [5.026, 8.734, 15.841], [9.672, 5.25, 18.478], [3.009, 5.241, 13.34], [1.728, 4.758, 17.831], [0.103, 9.878, 16.199], [5.63, 6.654, 16.305], [0.433, 6.599, 17.532], [0.014, 1.556, 11.646], [0.703, 5.834, 14.948], [1.367, 1.319, 18.082], [6.902, 6.579, 14.742], [3.938, 2.946, 19.462], [6.661, 3.159, 12.331], [10.278, 2.783, 16.379], [1.959, 7.254, 13.847], [4.034, 4.943, 15.637], [10.331, 7.234, 12.73], [0.162, 1.265, 15.193], [9.225, 0.29, 18.735], [8.542, 8.885, 16.154], [6.817, 9.051, 17.174], [0.28, 3.257, 18.276]]}, "structure_after_r2SCAN": {"cell_angstrom": [10.5, 10.5, 29.0], "elements": "O O O O O Si Si Si Si O Si Si O O O O O O O O Si Si O O Si Si O O O O Si O O Si Si O O Si O O Si Si Si Si O Si O O O O O O Si Si O O O Si O O O O O Si O O O O O Si O O Hf O Hf Hf Hf Hf O O O O O O O O O O O Hf O O O O O O O O O O O O O O Hf Hf Hf O O O O O Hf Hf Hf O O O O O Hf Hf Hf Hf Hf Hf O Hf O Hf Hf O O O O O Hf Hf O O Hf O O O Sc O O O O O Ce O O O Sc O O O Ce Ce O Ce O Sc O Sc", "tags": "0110100111100100111001010110001111000011111110111000011100000000001110012211112111212112212221211212122112122121212112121221222211221111212221121111111111111111111111", "positions_angstrom": [[1.5, 6.109, 8.585], [8.455, 3.425, 10.201], [10.063, 9.465, 11.866], [9.453, 1.032, 5.258], [1.728, 7.813, 17.86], [4.208, 8.184, 6.264], [9.647, 2.476, 6.053], [6.848, 3.057, 13.852], [9.785, 7.932, 11.471], [3.977, 9.317, 10.603], [7.199, 4.162, 9.496], [3.072, 6.487, 8.452], [7.533, 4.379, 7.955], [10.072, 4.577, 11.949], [8.498, 3.562, 5.64], [2.8, 2.696, 7.577], [2.201, 1.375, 9.9], [0.575, 3.318, 9.897], [3.684, 2.656, 14.028], [9.347, 2.106, 7.616], [7.524, 4.675, 6.368], [9.84, 4.217, 10.415], [7.769, 8.031, 7.697], [4.212, 3.26, 11.474], [6.704, 9.218, 7.727], [0.066, 6.698, 8.896], [7.547, 5.9, 12.778], [3.265, 4.152, 5.493], [8.193, 6.123, 5.984], [9.105, 8.671, 5.457], [1.189, 2.195, 10.877], [4.489, 2.449, 16.388], [9.113, 0.394, 9.748], [5.599, 2.519, 11.119], [9.963, 10.041, 5.77], [0.976, 9.902, 5.25], [5.645, 8.907, 6.542], [2.952, 1.328, 8.442], [5.509, 0.883, 11.041], [1.843, 2.855, 12.184], [7.043, 6.628, 11.417], [4.12, 7.766, 11.075], [9.328, 0.316, 11.341], [3.216, 3.472, 12.725], [8.213, 7.719, 11.104], [2.338, 2.895, 6.021], [7.981, 0.363, 12.204], [3.709, 6.713, 9.919], [6.848, 5.574, 10.212], [3.351, 7.867, 7.617], [0.69, 3.065, 5.889], [9.98, 10.101, 7.392], [4.397, 5.188, 6.131], [5.014, 10.322, 9.899], [6.037, 9.265, 9.211], [9.571, 7.674, 17.739], [5.934, 4.643, 5.928], [2.359, 10.478, 5.865], [3.961, 5.355, 7.7], [3.424, 9.337, 5.443], [2.252, 0.192, 7.498], [2.692, 1.472, 5.271], [4.458, 0.77, 8.706], [8.807, 7.499, 6.59], [10.143, 7.243, 7.453], [4.354, 6.725, 5.516], [0.149, 7.756, 10.106], [9.654, 5.495, 9.435], [5.996, 3.101, 9.666], [9.003, 0.622, 8.174], [7.481, 0.161, 7.744], [3.052, 7.67, 12.263], [3.858, 4.314, 23.177], [5.008, 2.563, 23.602], [2.903, 7.784, 19.487], [6.88, -0.316, 13.751], [9.471, 5.238, 13.721], [5.533, 9.608, 18.316], [10.258, 2.573, 23.606], [4.491, 7.786, 18.082], [9.11, 2.427, 19.326], [1.489, 6.02, 19.809], [2.566, 2.571, 23.553], [1.418, 2.662, 19.919], [5.329, 4.315, 21.788], [3.831, 9.773, 19.46], [8.657, 6.435, 15.305], [5.328, 7.816, 21.786], [10.255, 9.572, 23.601], [0.337, 9.396, 18.061], [7.813, 9.57, 23.551], [7.855, 7.82, 21.594], [5.329, 0.818, 21.783], [2.106, 0.493, 14.795], [2.563, 9.568, 23.548], [4.868, 9.887, 14.09], [8.35, 3.597, 14.171], [2.607, 0.823, 21.593], [6.47, 0.942, 17.964], [2.606, 7.822, 21.589], [3.298, 6.984, 15.295], [5.005, 9.567, 23.598], [5.003, 6.065, 23.601], [6.388, 1.583, 14.401], [4.002, 0.871, 15.092], [1.194, 9.573, 22.075], [7.884, 0.819, 19.499], [7.856, 4.319, 21.596], [10.254, 6.069, 23.602], [5.63, 7.418, 11.612], [7.812, 6.073, 23.552], [1.342, 9.499, 19.922], [6.447, 2.567, 22.076], [2.535, 0.836, 19.525], [1.197, 2.573, 22.078], [8.359, -0.336, 14.994], [4.249, 4.514, 17.884], [7.858, 0.822, 21.595], [6.645, 9.714, 19.962], [7.815, 2.57, 23.553], [5.47, 2.696, 18.148], [3.856, 7.816, 23.174], [9.106, 7.82, 23.179], [8.018, 4.222, 19.486], [6.443, 6.067, 22.077], [9.109, 4.319, 23.18], [2.562, 6.072, 23.544], [3.861, 0.816, 23.177], [6.666, 8.161, 14.494], [2.738, 4.374, 19.444], [6.444, 9.568, 22.076], [0.078, 7.822, 21.789], [6.634, 2.634, 19.947], [4.388, -0.412, 16.63], [5.875, 4.241, 14.461], [6.834, 5.918, 19.855], [9.11, 0.822, 23.18], [5.534, 6.054, 18.353], [0.079, 0.826, 21.79], [2.607, 4.317, 21.591], [1.192, 6.071, 22.073], [4.028, 6.03, 19.775], [6.774, 4.236, 17.879], [0.078, 4.321, 21.787], [4.918, 8.286, 15.74], [9.614, 4.687, 18.361], [3.083, 4.967, 13.335], [1.677, 4.231, 17.668], [0.051, 9.335, 16.018], [5.492, 6.153, 16.2], [0.359, 6.063, 17.405], [-0.02, 1.411, 11.651], [0.644, 5.46, 14.852], [1.299, 0.772, 17.943], [6.819, 6.16, 14.686], [3.874, 2.371, 19.294], [6.652, 2.97, 12.241], [10.232, 2.26, 16.222], [1.908, 6.91, 13.791], [3.969, 4.496, 15.608], [10.251, 7.071, 12.766], [0.018, 0.729, 15.004], [9.13, -0.252, 18.476], [8.448, 8.425, 16.113], [6.694, 8.472, 17.106], [0.208, 2.712, 18.127]]}, "run_times": ["melt and quench of 2 cells with the learned potential PET-MAD, 64 runs (166 atoms): 2,159 to 4,455 s each on 4 vCPUs (AMD EPYC, Intel Xeon).", "r²SCAN relaxation, 127 runs (166 atoms): 387 to 5,953 s each on 16 vCPUs (AMD EPYC, Intel Xeon).", "HSE06 single point, 4 runs (166 atoms): 468 to 1,099 s each on 16 vCPUs (AMD EPYC, Intel Xeon)."]}